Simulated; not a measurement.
{"title": "The residual resistivity of Ni2Si (δ phase) with Ni on sites of Si, 6.2 for each 100 of all its sites, which is 19% of its Si sites", "composition, at.%": {"Si": 27.1, "Ni": 72.9}, "the perfect crystal": "Ni2Si (δ phase), Pnma (62)", "series": ["The residual resistivity of Ni2Si (δ phase) with Ni on sites of Si", "The residual resistivity of Ni2Si (δ phase) with defects, about 6 for each 100 of all the crystal's sites", "The residual resistivity of silicides with the other element on sites of Si, about 6 for each 100 of all the crystal's sites"], "method": "The Kubo–Greenwood formula, summed by our own script on the levels and velocities of plane-wave PAW DFT in VASP 6.6.1, in PBEsol, r²SCAN and LDA, all on structures that PBEsol relaxed at 400 eV on 2×2×2 k-points. Each method has one self-consistent run on each cell, on 8 other inequivalent k-points, at 400 eV, with a Gaussian smearing of 0.1 eV and the PBE PAW datasets Si and Ni. The moments are collinear and began parallel, but were free to turn over, and no other magnetic order was tried. Each spin's resistivity is fitted alone, and the two are combined in parallel, as if no spin flipped. PBEsol comes first, since r²SCAN tends to overestimate metals' moments. Since weak moments are easily lost, each run's charge first settled without spin, and moments of 0.4 μB on each Ni then had 20 steps of plain mixing, before Pulay's. The atoms' relaxation lacked that care, and may have had smaller moments or none. The perfect crystal was run without spin. A periodic cell conducts perfectly by itself, so each one's conductivity, as a mean over directions, was summed with an added scattering rate η of 0.1 to 0.5 eV (a Lorentzian's half width), and fitted to 1/(ρ + aη) + cη. The result is the cells' mean ρ, and the extrapolation is our own. The atoms are at rest, so it leaves out phonons, as well as grain boundaries, surfaces, spin–orbit coupling and localisation beyond the cell.", "structures found by": "Three supercells of different shapes each had 64 Si and 128 Ni sites. In each, 12 random Si atoms were replaced by Ni. Each cell was shaken and relaxed on the learned potential PET-MAD, and PBEsol then relaxed its atoms and its cell. The disorder is frozen in, and wasn't annealed. We didn't calculate whether the crystal would hold so much, or would hold it in this form, so a real film may instead have other defects, clusters or a second phase.", "our tests": "We compared about 680 of our results with about 3 defects for each 100 sites, in PBEsol, with the dilute limit by another method and program, which they needn't match exactly. In hosts with ample carriers, about 530 defects with no spin gave a median of 0.99 times that limit, with four fifths between 0.78 and 1.22 times, and all between 0.3 and 2.5. Another 70 weak scatterers, whose limit is under 5 µΩ·cm, gave 0.8 to 2.3 times, and 34 that were run with spin 0.2 to 1.9. In semimetals and other hosts with few carriers, 46 gave 0.1 to 3.3 times. That leaves out the cases that we call unresolved and ten whose guests lay in another place, and no larger amount was compared. The functionals share these errors, so their spread is no bound on them.", "lab check": "This method narrowly passed its lab check on crystals. r²SCAN (or PBEsol, for three with moments) was off by a factor of 1.32 on average, where our limit for passing is 1.35, against the measured residual resistivities of 21 crystals with 2 to 26% of vacancies or solutes. It gave 0.6 to 1.3 times the measured value, but 3.5 times for one nitride whose perfect crystal is unstable. It put in the right order all ten pairs that differ only in amount, and whose measured values differ by over 20%. None had interstitials or exchanged atoms, and none was of NiAl, TiN, Ru, Mo, Rh or Ir.", "doubts": ["Its moments began parallel, and its electrons' spins never flip. Unaligned moments or spin–orbit coupling could raise the value. r²SCAN tends to overestimate metals' moments."], "results": {"PBEsol": {"the residual resistivity, in µΩ·cm": 79.5, "the same from each cell alone, µΩ·cm": [77.8, 79.3, 81.4], "the same from η of 0.2 to 0.6 eV, µΩ·cm": 84.3, "the same for each spin alone, along the starting moments and against them, as a mean over the cells with spin, µΩ·cm": [160, 160], "the same for the perfect crystal, which should give zero, µΩ·cm": 4.8, "states at the Fermi level, per eV and atom": 0.61, "the perfect crystal's states there": 0.49, "mean and largest size of an atom's moment, μB": [0.0, 0.04], "each cell's net moment and the sum of its atoms' moments' sizes, μB": [[0.1, 0.1], [0.0, 0.0], [0.2, 0.2]]}, "r²SCAN": {"the residual resistivity, in µΩ·cm": 81.9, "the same from each cell alone, µΩ·cm": [81.6, 78.9, 85.2], "the same from η of 0.2 to 0.6 eV, µΩ·cm": 88.5, "the same for each spin alone, along the starting moments and against them, as a mean over the cells with spin, µΩ·cm": [130, 210], "the same for the perfect crystal, which should give zero, µΩ·cm": 4.4, "states at the Fermi level, per eV and atom": 0.55, "the perfect crystal's states there": 0.46, "mean and largest size of an atom's moment, μB": [0.06, 0.64], "each cell's net moment and the sum of its atoms' moments' sizes, μB": [[11.9, 12.2], [10.6, 11.1], [12.2, 12.4]]}, "LDA": {"the residual resistivity, in µΩ·cm": 77.9, "the same from each cell alone, µΩ·cm": [76.2, 77.7, 80.0], "the same from η of 0.2 to 0.6 eV, µΩ·cm": 82.6, "the same for each spin alone, along the starting moments and against them, as a mean over the cells with spin, µΩ·cm": [160, 160], "the same for the perfect crystal, which should give zero, µΩ·cm": 4.8, "states at the Fermi level, per eV and atom": 0.61, "the perfect crystal's states there": 0.49, "mean and largest size of an atom's moment, μB": [0.0, 0.0], "each cell's net moment and the sum of its atoms' moments' sizes, μB": [[0.0, 0.0], [0.0, 0.0], [0.0, 0.0]]}}, "the methods' range, as % of their mean": 5, "the resistivity over the number of defects for each 100 of all the sites, µΩ·cm": {"PBEsol": 13, "r²SCAN": 13, "LDA": 12}, "each element's rough share of the states at the Fermi level within the atoms' spheres, in PBEsol, %": {"Si": 4, "Ni": 96}, "the relaxed cells, in PBEsol": {"density, g/cm³": 7.95, "the perfect crystal's density, g/cm³": 7.61, "swelling over the perfect crystal with as many sites, % by volume (unsure by 0.5 points or more)": -0.6, "the largest principal strain of any cell against the perfect crystal, at equal volumes, % (unsure by up to 2 points)": 1.9, "rms move of the atoms from their sites, Å": 0.16, "shortest and typical distance from an atom of the first element to the nearest of the second, Å": {"Si–Si": [2.79, 3.01], "Si–Ni": [2.24, 2.29], "Ni–Ni": [2.33, 2.41]}}, "the first cell": {"vectors, Å": [[-9.772, -3.655, -7.173], [-9.686, 3.676, 7.041], [-0.059, 10.967, -7.092]], "atoms, Å": [["Si", -10.66, 0.98, 0.7], ["Si", -4.03, 10.09, -7.78], ["Si", -11.29, 2.68, 4.2], ["Si", -4.04, 2.73, -0.7], ["Si", -13.04, 4.59, 2.74], ["Si", -1.61, 2.81, -2.89], ["Si", -10.77, 8.25, -6.4], ["Si", -13.12, 8.22, -4.39], ["Si", -11.31, 10.09, -2.86], ["Si", -15.35, 4.45, 0.6], ["Si", -9.01, 2.92, -0.69], ["Si", -8.33, 0.91, -4.37], ["Si", -6.39, 2.77, -2.83], ["Si", -8.72, 13.75, -0.83], ["Si", -8.17, 11.97, -4.34], ["Si", -5.73, 4.59, -6.39], ["Si", -8.25, 4.56, -4.34], ["Si", -6.46, 6.38, -2.8], ["Si", -5.73, 4.53, 0.68], ["Si", -8.99, -0.76, -7.83], ["Si", -8.21, 4.54, 2.81], ["Si", -16.03, 2.78, -2.88], ["Si", -5.8, 8.18, -6.4], ["Si", -8.8, 10.03, -0.86], ["Si", -8.3, 8.24, -4.41], ["Si", -6.37, 10.05, -2.78], ["Si", -15.61, 4.57, -6.42], ["Si", -18.03, 4.57, -4.43], ["Si", -16.14, 6.4, -2.82], ["Si", -15.6, 8.28, -6.41], ["Si", -8.8, 6.36, -7.96], ["Si", -18.03, 8.25, -4.47], ["Si", -6.33, 6.39, -9.89], ["Si", -10.71, -2.69, -6.39], ["Si", -13.82, 10.19, -7.87], ["Si", -13.27, 8.26, -11.52], ["Si", -11.26, -0.89, -2.84], ["Si", -10.61, 8.12, 0.58], ["Si", -3.97, 6.38, -0.77], ["Si", -1.56, 6.34, -2.88], ["Si", -13.09, 0.9, -4.4], ["Si", -11.29, 2.79, -2.91], ["Si", -10.72, 11.89, 0.7], ["Si", -13.66, 6.41, -7.98], ["Si", -3.47, 8.21, -4.32], ["Si", -11.22, 6.4, -9.93], ["Si", -10.61, 4.45, -6.54], ["Si", -13.68, 6.38, -0.86], ["Si", -13.04, 4.61, -4.38], ["Si", -8.79, 10.07, -7.94], ["Si", -8.27, 8.25, -11.52], ["Si", -6.33, -0.92, -2.82], ["Ni", -12.98, 11.96, -4.28], ["Ni", -10.01, 11.9, -1.55], ["Ni", -14.19, 2.78, 1.66], ["Ni", -12.46, 11.88, -1.95], ["Ni", -11.76, 2.83, 1.84], ["Ni", -10.5, 11.87, -4.09], ["Ni", -4.07, -0.88, -2.99], ["Ni", -12.9, 0.94, 0.45], ["Ni", -1.68, 10.07, -7.54], ["Ni", -10.45, 4.58, 0.56], ["Ni", -9.95, 4.61, 5.57], ["Ni", -4.63, 2.71, -5.58], ["Ni", -2.67, 0.92, -2.02], ["Ni", -11.83, 6.34, 1.84], ["Ni", -10.54, 4.58, 3.07], ["Ni", -4.11, 2.71, -3.07], ["Ni", -12.91, 4.57, 0.43], ["Ni", -1.7, 2.75, -0.52], ["Ni", -4.09, 6.38, -7.81], ["Ni", -10.05, 8.27, -1.71], ["Ni", -14.36, 10.04, -5.57], ["Ni", -12.49, 8.27, -2.04], ["Ni", -11.93, 10.03, -5.18], ["Ni", -10.56, 8.24, -4.12], ["Ni", -13.77, 10.06, -3.16], ["Ni", -13.06, 8.27, -6.78], ["Ni", -11.36, 10.03, -0.52], ["Ni", -5.15, 0.93, -1.6], ["Ni", -9.42, 2.78, -5.48], ["Ni", -7.55, 0.88, -2.12], ["Ni", -7.04, 2.75, -5.07], ["Ni", -5.69, 0.93, -4.05], ["Ni", -8.94, 2.73, -3.07], ["Ni", -7.98, 0.94, -6.58], ["Ni", -6.67, 2.75, -0.59], ["Ni", -5.71, 0.99, 0.71], ["Ni", -6.48, 2.79, 4.21], ["Ni", -14.89, 8.24, -8.69], ["Ni", -9.35, 2.73, 1.62], ["Ni", -7.59, 11.82, -2.03], ["Ni", -6.94, 2.79, 1.89], ["Ni", -5.75, 11.86, -3.99], ["Ni", -8.99, 2.76, 4.05], ["Ni", -8.14, 0.96, 0.36], ["Ni", -16.25, 10.07, -7.65], ["Ni", -9.01, 6.35, -0.76], ["Ni", -5.21, 4.56, -1.59], ["Ni", -9.52, 6.4, -5.7], ["Ni", -7.66, 4.59, -2.02], ["Ni", -7.09, 6.4, -5.13], ["Ni", -5.7, 4.59, -4.06], ["Ni", -8.94, 6.41, -3.19], ["Ni", -8.06, 4.56, -6.67], ["Ni", -6.52, 6.41, -0.47], ["Ni", -14.95, 0.9, -1.81], ["Ni", -9.39, 6.42, 1.62], ["Ni", -17.35, 1.01, -2.11], ["Ni", -7.0, 6.43, 2.04], ["Ni", -15.38, 0.97, -4.19], ["Ni", -8.96, 6.4, 4.01], ["Ni", -7.99, 4.61, 0.53], ["Ni", -16.39, 2.78, -0.65], ["Ni", -5.14, 8.25, -1.52], ["Ni", -9.51, 10.06, -5.69], ["Ni", -7.6, 8.24, -2.08], ["Ni", -7.1, 10.07, -5.11], ["Ni", -5.77, 8.22, -4.01], ["Ni", -8.96, 10.07, -3.19], ["Ni", -8.13, 8.22, -6.73], ["Ni", -6.5, 10.07, -0.45], ["Ni", -9.0, 2.68, -7.84], ["Ni", -14.96, 4.63, -1.7], ["Ni", -9.49, 10.05, 1.41], ["Ni", -17.39, 4.58, -2.13], ["Ni", -16.83, 6.4, -5.15], ["Ni", -15.38, 4.6, -4.14], ["Ni", -8.98, 2.74, -10.29], ["Ni", -8.1, 8.23, 0.42], ["Ni", -6.52, 2.72, -7.52], ["Ni", -14.91, 8.17, -1.67], ["Ni", -9.58, 6.4, -12.79], ["Ni", -7.64, 4.57, -9.21], ["Ni", -16.8, 10.07, -5.18], ["Ni", -15.45, 8.22, -4.1], ["Ni", -8.95, 6.42, -10.3], ["Ni", -17.89, 8.23, -6.78], ["Ni", -6.55, 6.38, -7.61], ["Ni", -10.02, 8.23, -8.64], ["Ni", -4.51, 2.8, 1.62], ["Ni", -12.45, 8.21, -9.25], ["Ni", -11.87, -0.93, -5.15], ["Ni", -10.59, 8.23, -11.15], ["Ni", -13.8, -0.91, -3.11], ["Ni", -3.22, 0.93, 0.46], ["Ni", -11.45, 10.08, -7.64], ["Ni", -3.29, 4.55, -4.28], ["Ni", -10.17, 0.9, -8.92], ["Ni", -4.63, 6.41, -5.49], ["Ni", -2.81, 4.57, -1.96], ["Ni", -2.21, 6.46, -5.14], ["Ni", -10.52, 8.25, 2.89], ["Ni", -4.16, 6.41, -3.05], ["Ni", -12.94, 8.19, 0.4], ["Ni", -11.48, 2.74, -7.76], ["Ni", -10.48, 0.96, -6.54], ["Ni", -13.91, 2.72, -0.73], ["Ni", -9.98, 0.93, -1.57], ["Ni", -14.37, 2.76, -5.69], ["Ni", -12.45, 0.94, -2.07], ["Ni", -11.92, 2.75, -5.22], ["Ni", -10.61, 0.94, -4.07], ["Ni", -13.76, 2.75, -3.21], ["Ni", -12.96, 0.92, -6.71], ["Ni", -11.47, 2.74, -0.62], ["Ni", -10.05, 4.6, -8.79], ["Ni", -4.67, 10.02, -5.53], ["Ni", -12.48, 4.57, -9.26], ["Ni", -2.23, 10.08, -5.01], ["Ni", -10.61, 4.57, -11.2], ["Ni", -4.09, 10.06, -3.1], ["Ni", -3.29, 8.26, -6.61], ["Ni", -11.37, 6.38, -7.62], ["Ni", -11.38, 6.38, -2.95], ["Ni", -10.14, 4.56, -1.83], ["Ni", -14.39, 6.42, -5.72], ["Ni", -12.57, 4.53, -2.01], ["Ni", -11.96, 6.44, -5.25], ["Ni", -10.55, 4.59, -4.23], ["Ni", -13.84, 6.41, -3.2], ["Ni", -12.99, 4.57, -6.74], ["Ni", -11.44, 6.39, -0.62], ["Ni", -15.34, 1.02, 0.57], ["Ni", -5.2, 8.27, -8.7], ["Ni", -9.44, -0.94, -5.55], ["Ni", -7.61, 8.21, -9.22], ["Ni", -6.99, -0.89, -5.13], ["Ni", -15.44, 11.89, -4.11], ["Ni", -8.97, -0.92, -3.13], ["Ni", -17.82, 0.96, 0.32], ["Ni", -6.54, 10.05, -7.58]]}, "run_times": ["relaxations with the learned potential PET-MAD, and not DFT, 4 runs (192 atoms): 59 to 111 s each on 4 vCPUs (AMD EPYC).", "PBEsol test for moments, in VASP, 4 runs (192 atoms): 1,002 to 3,206 s each on 32 vCPUs (AMD EPYC, Intel Xeon).", "PBEsol relaxation, in VASP, 6 runs (192 atoms): 475 to 6,156 s each on 32 vCPUs (AMD EPYC, Intel Xeon).", "r²SCAN single point with optical matrix elements, in VASP, 6 runs (192 atoms): 2,034 to 12,252 s each on 32 vCPUs (AMD EPYC, Intel Xeon).", "PBEsol single point with optical matrix elements, in VASP, 6 runs (192 atoms): 1,201 to 7,868 s each on 32 vCPUs (AMD EPYC).", "LDA single point with optical matrix elements, in VASP, 6 runs (192 atoms): 1,294 to 5,968 s each on 32 vCPUs (AMD EPYC, Intel Xeon)."]}